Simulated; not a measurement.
{"formula": "RhTi2Se4", "space_group": "C2/m", "property": "Bader charges", "method": {"name": "r²SCAN, with Bader's analysis of the density", "program": "our DFT code", "known_error": "In our tests on over 100 crystals, our DFT code's and VASP's mean charges of an element differed by 0.01 e in the median, and by about 0.3 e at most, in perchlorates, where our DFT code's match a calculation with all the electrons."}, "notes": ["Sites are numbered by element in the order of the structure's list, and are given only where an element's atoms differ by 0.05 e or more.", "A Bader charge is not an oxidation state: in a salt it's usually smaller, and in an alloy it also counts how the atoms share the space.", "Our own script averages the atoms' charges, and gives any maximum of the density on a bond between two like atoms of a non-metal or metalloid to those atoms.", "Electrons between the atoms, as in an electride, count as an atom's unless the density has a maximum there."], "values": {"mean_charges_e": {"Rh": 0.22, "Ti": 1.6, "Se": -0.85}, "charges_of_unlike_sites_e": {"Se1": -0.88, "Se2": -0.83}, "mean_basin_volumes_Å3": {"Rh": 15.8, "Ti": 9.9, "Se": 24.4}}, "structure": {"cell": {"a": 13.314, "b": 3.599, "c": 6.216, "beta": 116.39}, "sites": [["Rh", "2a", 0, 0, 0], ["Ti", "4i", 0.2543, 0, 0.2712], ["Se", "4i", 0.1171, 0, 0.4548], ["Se", "4i", 0.3723, 0, 0.035]], "relaxed_in": "r²SCAN", "starting_structure": "a calculated one from the Alexandria database"}, "ground_state": {"method": "r²SCAN", "program": "our DFT code", "energy_above_hull_meV_per_atom": 44, "magnetic_order": "none"}, "run_times": {"this_property": ["Our DFT code, r²SCAN single point with Bader charges (7 atoms, 648 k-points): 36 s on 4 vCPUs (AMD EPYC)."]}}